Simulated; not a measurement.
{"formula": "AgSn4(PO4)6", "space_group": "P-1", "property": "electric field gradients and quadrupole couplings", "method": {"name": "r²SCAN", "program": "dft", "known_error": "In our tests on 74 crystals, none a known magnet or with a U, 83 quadrupole couplings lay typically 10% from the measured ones, but small ones can be far off, and in four salts with nearly degenerate d orbitals Fe's Mössbauer splittings were mostly 1.6 to 3 times too large."}, "notes": ["The gradients are for atoms at rest. Vzz is the tensor's principal value of largest size. A coupling is the size of eQVzz/h, for the isotope's tabulated quadrupole moment Q (Stone, IAEA, INDC(NDS)-0833, 2021). A site's number counts its element's sites in the structure's order.", "Spin–orbit coupling is left out, which can move the gradients at and beside Sn. In our tests it moved some heavy elements' by next to nothing, and Bi's in Bi₂Se₃ by over half.", "The gradients are those of the magnetic state, whose order, uneven filling of the orbitals or slight distortion can give a site a gradient or an asymmetry that the structure's symmetry forbids. Where it makes a site's atoms differ, the largest is given. An NQR line leaves out the hyperfine field of that order, which would split it.", "The remaining notes are on the crystal's structure and ground state.", "r²SCAN can choose the wrong magnetic order, or give one to a crystal that really has none."], "caution": "Some of these results are doubtful; see the notes after them.", "structure": {"cell": {"a": 8.413, "b": 8.475, "c": 8.829, "alpha": 89.48, "beta": 62.16, "gamma": 60.27}, "sites": [["Ag", "1a", 0, 0, 0], ["Sn", "2i", 0.291, 0.3584, 0.0609], ["Sn", "2i", 0.2961, 0.8535, 0.5603], ["P", "2i", 0.2135, 0.7537, 0.2342], ["P", "2i", 0.2165, 0.5375, 0.7507], ["P", "2i", 0.4981, 0.0374, 0.2497], ["O", "2i", 0.0006, 0.0987, 0.76], ["O", "2i", 0.0303, 0.5154, 0.8052], ["O", "2i", 0.1507, 0.7374, 0.7276], ["O", "2i", 0.1931, 0.8246, 0.4038], ["O", "2i", 0.2404, 0.5625, 0.2298], ["O", "2i", 0.2731, 0.524, 0.8941], ["O", "2i", 0.3322, 0.1769, 0.2081], ["O", "2i", 0.3396, 0.159, 0.886], ["O", "2i", 0.364, 0.8898, 0.7504], ["O", "2i", 0.369, 0.0289, 0.4385], ["O", "2i", 0.3864, 0.7551, 0.0663], ["O", "2i", 0.4101, 0.3872, 0.5724]], "relaxed_in": "r²SCAN", "starting_structure": "a guess, made by putting other elements into another crystal's structure, and relaxing or resizing it with learned potentials"}, "values": {"sites": {"Ag": {"Vzz_1e21_V_per_m2": 13.2, "asymmetry": 0.97}, "Sn1": {"Vzz_1e21_V_per_m2": -2.43, "asymmetry": 0.97}, "Sn2": {"Vzz_1e21_V_per_m2": -4.68, "asymmetry": 0.43}, "P1": {"Vzz_1e21_V_per_m2": 2.06, "asymmetry": 0.78}, "P2": {"Vzz_1e21_V_per_m2": 0.9, "asymmetry": 0.95}, "P3": {"Vzz_1e21_V_per_m2": -1.12, "asymmetry": 0.97}, "O1": {"Vzz_1e21_V_per_m2": -10.9, "asymmetry": 0.61, "Vzz_axis": "at 82° to its shortest bond (to P)", "isotope": "17O", "quadrupole_coupling_size_MHz": 6.75, "highest_NQR_line_MHz": 1.9}, "O2": {"Vzz_1e21_V_per_m2": 12.1, "asymmetry": 0.21, "Vzz_axis": "at 13° to its shortest bond (to P)", "isotope": "17O", "quadrupole_coupling_size_MHz": 7.5, "highest_NQR_line_MHz": 2.23}, "O3": {"Vzz_1e21_V_per_m2": 10.7, "asymmetry": 0.51, "Vzz_axis": "at 16° to its shortest bond (to P)", "isotope": "17O", "quadrupole_coupling_size_MHz": 6.63, "highest_NQR_line_MHz": 1.9}, "O4": {"Vzz_1e21_V_per_m2": 12.9, "asymmetry": 0.23, "Vzz_axis": "towards a neighbouring P", "isotope": "17O", "quadrupole_coupling_size_MHz": 8.0, "highest_NQR_line_MHz": 2.37}, "O5": {"Vzz_1e21_V_per_m2": 11.3, "asymmetry": 0.24, "Vzz_axis": "at 14° to its shortest bond (to P)", "isotope": "17O", "quadrupole_coupling_size_MHz": 6.98, "highest_NQR_line_MHz": 2.07}, "O6": {"Vzz_1e21_V_per_m2": 10.6, "asymmetry": 0.37, "Vzz_axis": "at 15° to its shortest bond (to P)", "isotope": "17O", "quadrupole_coupling_size_MHz": 6.57, "highest_NQR_line_MHz": 1.92}, "O7": {"Vzz_1e21_V_per_m2": 11.8, "asymmetry": 0.24, "Vzz_axis": "at 13° to its shortest bond (to P)", "isotope": "17O", "quadrupole_coupling_size_MHz": 7.28, "highest_NQR_line_MHz": 2.16}, "O8": {"Vzz_1e21_V_per_m2": 11.3, "asymmetry": 0.19, "Vzz_axis": "towards a neighbouring P", "isotope": "17O", "quadrupole_coupling_size_MHz": 7.02, "highest_NQR_line_MHz": 2.09}, "O9": {"Vzz_1e21_V_per_m2": 9.65, "asymmetry": 0.97, "Vzz_axis": "at 12° to its shortest bond (to P)", "isotope": "17O", "quadrupole_coupling_size_MHz": 5.97, "highest_NQR_line_MHz": 1.59}, "O10": {"Vzz_1e21_V_per_m2": 12.1, "asymmetry": 0.37, "Vzz_axis": "at 17° to its shortest bond (to P)", "isotope": "17O", "quadrupole_coupling_size_MHz": 7.51, "highest_NQR_line_MHz": 2.2}, "O11": {"Vzz_1e21_V_per_m2": 10.6, "asymmetry": 0.42, "Vzz_axis": "at 14° to its shortest bond (to P)", "isotope": "17O", "quadrupole_coupling_size_MHz": 6.54, "highest_NQR_line_MHz": 1.9}, "O12": {"Vzz_1e21_V_per_m2": 12.5, "asymmetry": 0.24, "Vzz_axis": "at 14° to its shortest bond (to P)", "isotope": "17O", "quadrupole_coupling_size_MHz": 7.72, "highest_NQR_line_MHz": 2.29}}}, "ground_state": {"method": "r²SCAN", "program": "dft", "energy_above_hull_meV_per_atom": 16, "magnetic_order": "ferromagnetic", "kind_of_order_is_decided_in_this_method": false}, "notes_on_the_results": {"notes": ["By Löwdin's projections, O10's p orbital along the axis of Vzz holds 1.51 electrons, and the two across it 1.81 each on average; O12's p orbital along the axis of Vzz holds 1.51 electrons, and the two across it 1.82 each on average; O4's p orbital along the axis of Vzz holds 1.51 electrons, and the two across it 1.82 each on average. These counts move charge from anions to cations, so they compare only between sites with like neighbours, and to about 0.03 electron. In our tests such counts followed large changes of a gradient, but not always those of about 10%.", "Where the asymmetry is near 1, Vzz's sign and axis say little.", "The remaining notes are on the crystal's structure and ground state.", "The crystal's relaxation began in space group R-3 with 35 atoms in the primitive cell, and didn't keep that symmetry.", "The magnetic order is undecided, since the lowest states are too close to rank with confidence. The spins lie 8.4 Å or more apart and hardly couple, so they would be paramagnetic at all but the lowest temperatures.", "Without a U, the gap in r²SCAN of a compound with moments on an open d shell can be several times too narrow."]}, "run_times": {"this_property": ["r²SCAN single point with electric field gradients (35 atoms, 100 k-points, spin-polarised): 97 s on 16 vCPUs (AMD EPYC).", "r²SCAN single point (35 atoms, 100 k-points, spin-polarised): 2.2 min on 16 vCPUs (AMD EPYC).", "Together these used 61 vCPU-minutes."]}}